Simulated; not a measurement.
{"formula": "SrAuF6", "space_group": "P-1", "property": "orbital make-up of the electronic states", "method": {"name": "r²SCAN, with Löwdin's projections of the states", "program": "our DFT code", "known_error": "In our tests on 61 crystals, our DFT code and VASP agreed within 0.05 eV on a centre and 1 point on a share nine times in ten, but another choice of orbitals often changes a share by 10 to 60% of itself, and typically moves a centre by 0.1 eV, or by 0.3 for an early metal's d and 0.7 for a metal's p."}, "notes": ["Our DFT code projects the states on free atoms' orbitals, made orthogonal by Löwdin's method, and our own script averages over energy, so counts and shares are approximate.", "A shell's centre is the mean energy of the middle 80% of its filled states, over all its element's atoms, and its marks are the means around their 10% and 90% points. Its count includes its share of the bonds, so a formally empty shell has one too.", "What a shell has below the lowest energy that is counted, as in the 2s bands of N, O and F, is left out, so its count can be short.", "Energies are from the valence-band top, and states are counted down to −12 eV. A shell may have gaps between its marks, so its centre is a mean and needn't be a level. Weight in a distant band can pull a mark far out, and the centre too.", "The shares of the highest filled and the lowest empty state are means over any states that are degenerate with them. Those within 0.3 eV can differ, since a flatter band nearby can outweigh that state.", "The rest of the states lies in shells that aren't named, such as most elements' outer s, or in no orbital, as between the atoms. Most metals' empty p shells aren't projected on, so their neighbours' counts and shares take in part of that weight.", "The empty d shell of Sr is projected on for the shares, and not for the counts.", "The d shell of Sr is wide enough to take in part of the neighbours' states, so its weight in the filled states can be too high.", "These states are calculated without spin–orbit coupling, which would split Au 5d.", "The remaining notes are on the crystal's structure and ground state.", "r²SCAN can choose the wrong magnetic order, or give one to a crystal that really has none."], "caution": "The crystal's structure or ground state is in some doubt; see the notes after the results.", "structure": {"cell": {"a": 4.471, "b": 4.907, "c": 6.111, "alpha": 99.79, "beta": 126.61, "gamma": 83.1}, "sites": [["Sr", "1a", 0, 0, 0], ["Au", "1g", 0, 0.5, 0.5], ["F", "2i", 0.1181, 0.5644, 0.2558], ["F", "2i", 0.2821, 0.1549, 0.5413], ["F", "2i", 0.4177, 0.7561, 0.8645]], "relaxed_in": "r²SCAN", "starting_structure": "a calculated one from the Alexandria database"}, "values": {"filled_shells": {"Au 5d": {"electrons_per_atom": 8.3, "centre_eV": -4.76, "lower_mark_eV": -7.2, "upper_mark_eV": -1.3}, "F 2p": {"electrons_per_atom": 5.6, "centre_eV": -3.26, "lower_mark_eV": -6.0, "upper_mark_eV": -1.7}}, "shares_within_0.3_eV_of_the_valence_band_top_percent": {"F 2p": 58, "Au 5d": 38, "Sr 4d": 1, "the rest": 3}, "shares_within_0.3_eV_of_the_conduction_band_bottom_percent": {"F 2p": 51, "Au 5d": 44, "Sr 4d": 1, "the rest": 4}, "shares_of_the_highest_filled_state_percent": {"F 2p": 59, "Au 5d": 37, "Sr 4d": 1, "the rest": 3}, "shares_of_the_lowest_empty_state_percent": {"F 2p": 52, "Au 5d": 44, "Sr 4d": 1, "the rest": 3}}, "ground_state": {"method": "r²SCAN", "program": "our DFT code", "energy_above_hull_meV_per_atom": 26, "magnetic_order": "antiferromagnetic"}, "notes_on_the_results": {"notes": ["The remaining notes are on the crystal's structure and ground state.", "The crystal's relaxation moved far from the starting structure.", "Without a U, the gap in r²SCAN of a compound with moments on an open d shell can be several times too narrow."]}, "run_times": {"this_property": ["Our DFT code, r²SCAN single point with density of states, 2 runs (16 atoms, 90 k-points, 936-point k-mesh for the density of states, spin-polarised): 47 to 48 s each on 16 vCPUs (AMD EPYC).", "Of these, the runs added for the analysis of the shells (methods run: r²SCAN) used 13 vCPU-minutes.", "Of these, the runs added for the analysis of the band edges (methods run: r²SCAN) used 13 vCPU-minutes.", "A calculation may also rest on runs that weren't added for it."]}}